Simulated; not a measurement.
{"material": "amorphous Ta₅₆Ti₄₄ oxide", "nominal_atomic_percent": {"O": 69.51, "Ta": 17.07, "Ti": 13.41}, "how_its_cells_were_made": "The learned potential PET-MAD-S 1.6 cooled 6 melts of about 100 atoms (starting temperature 3600 to 4200 K) at 80 to 93 K/ps, with its pressure corrected to DFT's, to 45% of their starting temperature, and then to 300 K in a few ps. VASP, in r²SCAN+rVV10 without spin, then relaxed each glass's atoms and volume at 0 K. Springs kept the hot anions from pairing. So fast a quench leaves more disorder than a real glass has, and the composition may really crystallise or unmix.", "cell": "Number 3 of 6. One cell's values scatter about the glass's.", "atoms_in_the_cell": {"O": 71, "Ta": 18, "Ti": 13}, "structure": {"method": "A learned potential's quench, last relaxed in r²SCAN+rVV10 by our DFT code.", "cubic_cell_side_angstrom": 10.73, "positions_angstrom": {"O": [[8.43, 0.57, 6.38], [0.72, 0.75, 7.0], [8.58, 3.54, 10.63], [9.5, 9.1, 7.02], [3.57, 10.08, 2.48], [10.67, 6.66, 6.15], [3.13, 1.62, 7.44], [1.04, 9.47, 8.54], [5.89, 0.57, 1.87], [3.53, 8.92, 9.33], [10.02, 7.35, 9.15], [5.55, 8.64, 1.09], [7.65, 8.04, 8.36], [9.06, 5.93, 0.1], [6.75, 2.72, 6.03], [7.77, 5.46, 2.3], [0.04, 9.57, 0.49], [0.78, 10.54, 2.87], [9.23, 10.03, 4.21], [6.02, 0.71, 7.64], [7.26, 1.21, 10.67], [1.47, 6.61, 8.88], [6.12, 5.44, 5.84], [5.6, 3.92, 3.71], [3.68, 7.32, 2.07], [9.4, 3.51, 6.82], [3.71, 2.93, 5.55], [6.5, 9.88, 9.58], [1.52, 3.58, 6.87], [4.03, 8.63, 4.67], [4.06, 2.04, 2.89], [5.99, 3.63, 10.21], [10.26, 1.61, 10.49], [1.17, 6.49, 1.05], [5.55, 0.74, 4.81], [7.53, 5.08, 8.33], [9.06, 10.47, 9.02], [1.73, 1.95, 1.49], [8.59, 0.14, 1.65], [2.49, 0.39, 4.85], [7.69, 1.45, 3.92], [5.11, 3.28, 7.88], [2.53, 4.41, 2.29], [5.29, 7.01, 8.06], [9.9, 2.55, 2.39], [0.8, 9.14, 5.74], [10.6, 4.34, 9.12], [10.41, 1.72, 5.07], [8.42, 6.73, 4.65], [8.23, 8.66, 0.6], [7.18, 2.96, 1.82], [3.69, 5.28, 7.64], [3.7, 6.27, 10.22], [1.72, 0.82, 9.73], [8.32, 4.1, 4.4], [3.63, 10.03, 7.02], [6.68, 9.39, 3.31], [3.3, 5.63, 4.27], [1.77, 2.7, 3.98], [6.86, 9.35, 6.14], [5.35, 5.14, 1.38], [0.13, 5.07, 3.49], [9.83, 7.9, 2.8], [5.81, 6.95, 3.48], [6.65, 6.47, 10.5], [2.5, 3.41, 9.58], [0.51, 4.09, 0.73], [4.46, 0.95, 9.73], [7.82, 2.34, 8.49], [2.39, 7.75, 6.97], [1.37, 7.4, 3.83]], "Ta": [[9.99, 9.66, 2.24], [6.88, 10.08, 0.69], [3.7, 3.89, 3.84], [7.22, 4.75, 0.65], [3.17, 0.01, 8.79], [7.58, 9.86, 7.87], [5.77, 5.23, 7.59], [1.66, 2.01, 5.89], [0.41, 7.9, 7.57], [10.37, 6.69, 4.27], [2.54, 0.77, 2.92], [8.56, 2.58, 5.38], [4.95, 8.59, 3.04], [7.06, 5.61, 4.06], [10.17, 10.52, 5.84], [3.43, 7.16, 8.56], [6.15, 2.0, 9.32], [0.22, 5.84, 10.29]], "Ti": [[7.24, 10.39, 4.72], [8.23, 7.45, 9.97], [2.26, 6.29, 2.67], [5.25, 1.77, 6.29], [8.9, 3.81, 8.51], [3.07, 3.55, 7.92], [4.94, 6.69, 0.7], [0.68, 3.52, 2.54], [6.07, 1.97, 2.99], [10.71, 10.56, 9.73], [2.73, 9.24, 5.74], [8.73, 2.07, 1.03], [1.18, 2.56, 10.58]]}}, "density": {"method": "The volume that VASP's r²SCAN+rVV10 gave after the learned potential's quench.", "known_error": "It was 4% from the measured density (root mean square) in 45 oxide glasses and dense films.", "g_per_cm3": 6.74}, "thermal_conductivity": {"method": "Calculated by the harmonic theory of Allen and Feldman, in r²SCAN+rVV10 without spin, by our plane-wave PAW DFT code. That relaxed the cell's atoms again at its volume, to 0.003 eV/Å, and found its force constants by perturbation theory, at 500 eV and Γ. They were interpolated to 4×4×4 wavevectors, with the long-ranged forces of the Born charges. A mode's diffusivity sums its couplings to the others by the heat flux, and we gave that sum's delta function a Gaussian's standard deviation of 1.2 meV, which is four spacings of the lower half of the modes. The modes have Bose–Einstein statistics, and the structure is frozen at every temperature. Anharmonicity, the long free paths of sound waves, any electrons' heat and a film's interfaces are left out.", "known_error": "It usually reads low, and it failed its check on films. For about 55 bulk oxide glasses at room temperature, it gave a median 0.8 of the measured value, and 0.65 to 1.1 for eight in ten. About a quarter of those were measured as diffusivities, which we multiplied by our own heat capacities. For 19 oxide and nitride films the median was 0.8 too, but that range was 0.5 to 1.6, and it predicted the changes between one laboratory's films no better than assuming none. In–Zn and In–Ga–Zn oxides read 0.45 to 0.75, and no oxide of Hf or Zr could be checked. Other temperatures are nearly unchecked, and the cold values can be much lower still, as Si₃N₄'s was at 100 K.", "at_300_k_w_per_m_k": 0.82, "along_x_y_and_z_at_300_k_w_per_m_k": [0.828, 0.775, 0.858], "by_temperature_w_per_m_k": {"100 K": 0.373, "150 K": 0.535, "200 K": 0.659, "250 K": 0.752, "300 K": 0.82, "400 K": 0.909, "500 K": 0.961, "600 K": 0.992}}, "dielectric_response": {"method": "Perturbation theory in r²SCAN+rVV10 by our DFT code, on a shifted 2×2×2 mesh, with the ions' part from the harmonic modes at Γ. One soft mode can dominate that part in a cell.", "known_error": "These weren't themselves checked against measurements. In 356 oxide cells both constants were a median 2% above those of a method in VASP, whose static constant erred by about 25% against measured oxides. That one was 1.6 to 1.8 times too high for five of nine films with much La or Zr, and only 0.4 to 0.6 of the four highest measured constants, those of Nb₂O₅, SrTa₂O₆, LaLuO₃ and a bismuth borate.", "electronic_dielectric_constant": 5.05, "static_dielectric_constant": 25.6, "mean_born_charges_e": {"O": -2.61, "Ta": 6.58, "Ti": 5.13}}, "run_times": ["r²SCAN+rVV10 relaxation, perturbation theory with a field and Allen–Feldman sums in our DFT code (102 atoms): 653 s on 16 vCPUs (AMD EPYC)."]}